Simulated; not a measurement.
{"formula": "GdRuIrSi2", "space_group": "I-4m2", "property": "orbital make-up of the electronic states", "method": {"name": "r²SCAN, with Löwdin's projections of the states", "program": "our DFT code", "known_error": "In our tests on 61 crystals, our DFT code and VASP agreed within 0.05 eV on a centre and 1 point on a share nine times in ten, but another choice of orbitals often changes a share by 10 to 60% of itself, and typically moves a centre by 0.1 eV, or by 0.3 for an early metal's d and 0.7 for a metal's p."}, "notes": ["Our DFT code projects the states on free atoms' orbitals, made orthogonal by Löwdin's method, and our own script averages over energy, so counts and shares are approximate.", "A shell's centre is the mean energy of the middle 80% of its filled states, over all its element's atoms, and its marks are the means around their 10% and 90% points. Its count includes its share of the bonds, so a formally empty shell has one too.", "r²SCAN puts Gd's filled 4f states about 3 eV too high, and its empty ones too low.", "Energies are from the Fermi level, and states are counted down to −12 eV, or −17 for Gd 5d and Si 3p. A shell may have gaps between its marks, so its centre is a mean and needn't be a level. Weight in a distant band can pull a mark far out, and the centre too.", "Densities of states are of both spins, and are converged to about 5%, except beside narrow peaks and in dips. Those at the Fermi level are averaged over about 0.1 eV, so beside a steep edge they take in its tail.", "The rest of the states lies in shells that aren't named, such as most elements' outer s, or in no orbital, as between the atoms. Most metals' empty p shells aren't projected on, so their neighbours' counts and shares take in part of that weight.", "The d shell of Gd is wide enough to take in part of the neighbours' states, so its weight in the filled states and at the Fermi level can be too high.", "These states are calculated without spin–orbit coupling, which would split Gd 4f and Ir 5d.", "The remaining notes are on the crystal's structure and ground state.", "r²SCAN can choose the wrong magnetic order in a metal."], "values": {"filled_shells": {"Gd 5d": {"electrons_per_atom": 2.1, "centre_eV": -3.02, "lower_mark_eV": -8.1, "upper_mark_eV": -0.4}, "Gd 4f": {"electrons_per_atom": 7.1, "centre_eV": -5.18, "lower_mark_eV": -5.3, "upper_mark_eV": -5.0}, "Ru 4d": {"electrons_per_atom": 7.5, "centre_eV": -2.67, "lower_mark_eV": -5.5, "upper_mark_eV": -1.0}, "Ir 5d": {"electrons_per_atom": 8.1, "centre_eV": -3.56, "lower_mark_eV": -5.9, "upper_mark_eV": -1.5}, "Si 3p": {"electrons_per_atom": 2.8, "centre_eV": -4.03, "lower_mark_eV": -6.7, "upper_mark_eV": -1.4}}, "states_at_the_fermi_level_per_eV_per_atom": 0.31, "mean_states_per_eV_per_atom_in_ranges_from_the_fermi_level": {"−1.5 to 0 eV": 0.56, "−0.3 to 0 eV": 0.36, "0 to 0.3 eV": 0.3, "0 to 1.5 eV": 0.39}, "shares_at_the_fermi_level_percent": {"Gd 5d": 29, "Ru 4d": 23, "Si 3p": 17, "Ir 5d": 13, "Gd 4f": 2, "the rest": 16}, "states_at_the_fermi_level_per_eV_per_atom_of_its_element": {"Gd 5d": 0.45, "Gd 4f": 0.038, "Ru 4d": 0.36, "Ir 5d": 0.2, "Si 3p": 0.13}}, "structure": {"cell": {"a": 4.126, "c": 9.769}, "sites": [["Gd", "2a", 0, 0, 0], ["Ru", "2c", 0, 0.5, 0.25], ["Ir", "2d", 0, 0.5, 0.75], ["Si", "4e", 0, 0, 0.3717]], "relaxed_in": "r²SCAN", "starting_structure": "a calculated one from the Open Quantum Materials Database"}, "ground_state": {"method": "r²SCAN", "program": "our DFT code", "energy_above_hull_meV_per_atom": 0, "magnetic_order": "antiferromagnetic"}, "notes_on_the_results": {"notes": ["Within 1.5 eV of the Fermi level the density of states, per eV and atom and averaged over about 0.1 eV, is highest (0.99) at −1.35 eV. Within 1.5 eV of the Fermi level it is lowest (0.28) at +0.35 eV."]}, "run_times": {"this_property": ["Our DFT code, r²SCAN single point with density of states (10 atoms, 9×9×9 k-mesh, 17×17×17 k-mesh for the density of states, spin-polarised): 6.7 min on 16 vCPUs (AMD EPYC)."]}}